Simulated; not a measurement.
{"formula": "TbCuB5O10", "space_group": "Ibam", "property": "refractive index and optical absorption", "method": {"name": "r²SCAN by independent particles, moved to HSE06's gap, without excitons, local fields, phonons or spin–orbit coupling", "program": "our DFT code", "known_error": "We have no test on magnets or with 4f electrons held in the core, and in our tests on 54 other crystals with direct gaps over 1.2 eV, it missed the refractive index measured below the gap by 3% on average."}, "notes": ["The onsets share the error of HSE06's gap. In our tests on nine magnetic oxides of copper, HSE06's gap was always wider than the measured one, by 1.4 eV on average.", "The remaining notes are on the crystal's structure and ground state.", "A measured crystal that otherwise matches it is reported with a distortion to a lower symmetry, which the calculated one lacks.", "Tb is calculated as trivalent, with its 4f electrons held in the core, so their moment and levels are left out. Its PAW file is pslibrary's, regenerated with an added f projector that was set by agreement with VASP.", "Tb's filled 4f level can really lie above the anions' bands, and narrow the gap greatly.", "r²SCAN can choose the wrong magnetic order, or give one to a crystal that really has none."], "caution": "Some of these results are doubtful; see the notes after them.", "values": {"refractive_index_at_long_wavelengths": 1.67, "electronic_permittivity": 2.77, "refractive_index_at_589_nm": 1.68, "refractive_index_at_589_nm_by_polarisation": {"along a": 1.61, "along b": 1.72, "along c": 1.71}, "birefringence_at_long_wavelengths": 0.108, "birefringence_at_589_nm": 0.116, "abbe_number": 70, "onset_of_direct_absorption_at_1_per_μm_eV": 5.62, "onset_above_band_gap_eV": 1.24, "onset_of_direct_absorption_at_10_per_μm_eV": 5.96, "direct_absorption_at_589_nm_per_μm": 0, "efficiency_of_an_ideal_solar_cell_0.5_μm_thick_by_direct_absorption_percent": 0.0}, "structure": {"cell": {"a": 6.261, "b": 8.465, "c": 12.713}, "sites": [["Tb", "4a", 0, 0, 0.25], ["Cu", "4c", 0, 0, 0], ["B", "4b", 0.5, 0, 0.25], ["B", "16k", 0.1158, 0.3105, 0.0979], ["O", "8j", 0.1497, 0.3787, 0], ["O", "16k", 0.0606, 0.1582, 0.1093], ["O", "16k", 0.1483, 0.4057, 0.1856]], "relaxed_in": "r²SCAN", "starting_structure": "a measured one from the Crystallography Open Database"}, "ground_state": {"method": "r²SCAN", "program": "our DFT code", "energy_above_hull_meV_per_atom": 29, "magnetic_order_without_4f_moments": "ferromagnetic", "kind_of_order_is_decided_in_this_method": false}, "notes_on_the_results": {"notes": ["Every transition is moved up by 2.81 eV, which makes the least direct gap 4.64 eV, as in HSE06. The band gap in HSE06 is 4.38 eV, and without a phonon or the flip of a spin nothing is absorbed between the two.", "The transition across r²SCAN's least direct gap, at Γ, is forbidden or nearly so: its Kane energy 2|p|²/m is under 0.01 eV. No transition at that point up to 3.0 eV higher has a mean Kane energy of 1 eV.", "Direct absorption that is under 1 per μm, but can still matter in a thick piece, begins at the least direct gap of 4.64 eV.", "Some polarisation reaches 1 per μm at 5.59 eV, but from 5.70 to 5.87 eV none does, and only at 5.91 eV do they all. By axis, it is first reached at 5.91 eV along a, 5.59 eV along b and 5.88 eV along c. In between, the strongest absorption falls back to 0.00 per μm, at 5.80 eV.", "Up to 12 eV, the mean ε₂, smoothed, has peaks of 1.2 at 6.4 eV and 0.37 at 8.9 eV.", "The shift exceeds the gap that it corrects, so the strength of the absorption near the edge is uncertain. Where that absorption is strong, the index is uncertain too, even at long wavelengths. In a magnet one shift for all transitions is crude, and those within an ion's own shell, which colour many such crystals, are missing. The 4f electrons of Tb are held in the core, so every transition from or to them is missing, and the real crystal can absorb light below these onsets.", "A weaker band lies below the main absorption, and the onset at 1 per μm may be either's.", "The remaining notes are on the crystal's structure and ground state.", "The crystal's relaxation began in space group Iba2 with 34 atoms in the primitive cell, and ended within 0.03 Å of the higher symmetry of space group Ibam.", "The magnetic order is undecided, since the lowest states are too close to rank with confidence.", "Without a U, the gap in r²SCAN of a compound with moments on an open d shell can be several times too narrow."]}, "run_times": {"this_property": ["Our DFT code, HSE06 single point with band energies (34 atoms, 32 k-points, bands at 2 k-points, spin-polarised): 8.1 min on 16 vCPUs (AMD EPYC).", "Our DFT code, r²SCAN single point with independent-particle optics, 2 runs (34 atoms, 135 k-points, spin-polarised): 73 s (1 k-point for the optics, 55 empty bands) and 20 min (93 empty bands) on 16 vCPUs (AMD EPYC).", "Together these used 7.7 vCPU-hours."]}}